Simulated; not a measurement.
{"formula": "Er3NiGaS7", "space_group": "P6_3", "property": "refractive index and optical absorption", "method": {"name": "r²SCAN by independent particles, moved to HSE06's gap, without excitons, local fields, phonons or spin–orbit coupling", "program": "our DFT code", "known_error": "We have no test on magnets or with 4f electrons held in the core, and in our tests on 54 other crystals with direct gaps over 1.2 eV, it missed the refractive index measured below the gap by 3% on average."}, "notes": ["In a magnet one shift for all transitions is crude, and those within an ion's own shell, which colour many such crystals, are missing. The 4f electrons of Er are held in the core, so every transition from or to them is missing, and the real crystal can absorb light below these onsets.", "HSE06 can open a false gap in a magnetic chalcogenide, pnictide or intermetallic compound of V, Cr, Fe, Co or Ni that is really a metal, or make a real gap far too wide: in one of our tests three times the measured one.", "The onsets share the error of HSE06's gap. In our tests on 44 magnetic insulators of 3d metals, HSE06 missed the measured gap, mostly an edge of absorption, by 0.7 eV on average, and was usually too wide.", "Coordinates of k are in the reciprocal axes of the conventional cell.", "The remaining notes are on the crystal's structure and ground state.", "Er is calculated as trivalent, with its 4f electrons held in the core, so their moment and levels are left out. Its PAW file is pslibrary's, regenerated with an added f projector that was set by agreement with VASP.", "r²SCAN can choose the wrong magnetic order, or give one to a crystal that really has none."], "caution": "The crystal's structure or ground state is in some doubt; see the notes after the results.", "values": {"refractive_index_at_long_wavelengths": 2.5, "electronic_permittivity": 6.25, "refractive_index_at_589_nm": 2.63, "refractive_index_at_589_nm_by_polarisation": {"across c": 2.6, "along c": 2.68}, "birefringence_at_long_wavelengths": 0.05, "birefringence_at_589_nm": 0.08, "abbe_number": 13, "onset_of_direct_absorption_at_1_per_μm_eV": 2.96, "onset_above_band_gap_eV": 0.12, "onset_of_direct_absorption_at_10_per_μm_eV": 3.06, "direct_absorption_at_589_nm_per_μm": 0, "efficiency_of_an_ideal_solar_cell_0.5_μm_thick_by_direct_absorption_percent": 4.8}, "structure": {"cell": {"a": 9.484, "c": 6.123}, "sites": [["Er", "6c", 0.1559, 0.3766, 0], ["Ni", "2a", 0, 0, 0.3358], ["Ga", "2b", "1/3", "2/3", 0.4273], ["S", "2b", "1/3", "2/3", 0.7933], ["S", "6c", 0.087, 0.567, 0.2671], ["S", "6c", 0.1027, 0.2336, 0.5962]], "relaxed_in": "r²SCAN", "starting_structure": "a calculated one from the Materials Project"}, "ground_state": {"method": "r²SCAN", "program": "our DFT code", "energy_above_hull_meV_per_atom": 14, "magnetic_order_without_4f_moments": "antiferromagnetic"}, "notes_on_the_results": {"notes": ["Every transition is moved up by 1.28 eV, which makes the least direct gap 2.96 eV, as in HSE06. The band gap in HSE06 is 2.84 eV, and without phonons nothing is absorbed between the two.", "The transition across r²SCAN's least direct gap, at a point near k = (0.2, 0.07, 0.29), is weak: its Kane energy 2|p|²/m is 0.04 eV, as a mean over polarisations (0.02 across c and 0.10 along c). The first transition at that point whose mean Kane energy is 1 eV or more lies 2.62 eV higher.", "Up to 10 eV, the mean ε₂, smoothed, has peaks of 1.8 at 3.1 eV, 10 at 6.6 eV and 10 at 7.5 eV.", "Sunlight (AM1.5G) offers 2.8 mA/cm² above the band gap of 2.84 eV, of which a film 500 nm thick on a mirror, with no reflection at its front, absorbs 2.1 by direct transitions. With only the radiative loss of a perfect absorber with that gap, a film's efficiency would be 4.8%.", "The remaining notes are on the crystal's structure and ground state.", "Without a U, the gap in r²SCAN of a compound with moments on an open d shell can be several times too narrow."]}, "run_times": {"this_property": ["Our DFT code, HSE06 single point with band energies (24 atoms, 36 k-points, bands at 4 k-points, spin-polarised): 18 min on 16 vCPUs (AMD EPYC).", "Our DFT code, r²SCAN single point with independent-particle optics, 2 runs (24 atoms, 96 k-points, spin-polarised): 89 s (1 k-point for the optics, 79 empty bands) and 28 min (132 empty bands) on 16 vCPUs (AMD EPYC).", "Together these used 13 vCPU-hours."]}}